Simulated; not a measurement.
{"what": "The passage of one He atom from the gas through monolayer 1T-HfS₂ with no defect.", "series": ["Gases through monolayer 1T-HfS₂ with no defect (the gas changes)", "He through openings in monolayer 1T-HfS₂ (the opening changes)", "He through sheets with no defect (the sheet changes)"], "method": "Plane-wave PAW DFT in VASP 6.6.1, with Gaussian smearing of 0.01 eV, and a correction of the energy for the cell's dipole. Structures, and every value that names no other method, are from r²SCAN+rVV10 on Γ alone, at its own lattice constant. Structures, paths and vibrations are on quicker settings (450 eV, coarser grids and softer datasets), and the values under energies are single points at 500 eV. At each minimum and top the next lower total moment was tried too. So was the next higher, if the free guest and the empty sheet have that much, if moments were opposed, or if the gap for turning a spin was under 1.2 eV. Where a low-lying state had two or more unpaired electrons on separate atoms, one start with those opposed was tried as well. The values of HSE06+D3(BJ), rev-vdW-DF2, RPBE+D3(0) are single points at those structures, from r²SCAN+rVV10's lowest spin state and any of another total within 0.4 eV, and not their own minima or saddles. HSE06's coarse exchange grid moves a helium atom's energy with its place, so each of its values counts from the lone atom at that same place. D3 is added by the library dftd3, with no three-body term. Each value under energies includes the change that r²SCAN+rVV10 gave on a shifted 2×2 k-mesh. The periodic cell is neutral, with one guest, and the sheet free-standing, with no substrate or field. Spin is collinear, with no spin–orbit coupling. Energies are static, with no zero-point or thermal terms, except where they say so.", "search": "The learned potential PET-MAD-S 1.6 proposed the structures. It relaxed the gas from 36 random places and turns within the sheet, each at a fixed height and within 2.0 Å of the cell's middle, and from ten above it. From 6 of the lowest of those in which the gas and the sheet stayed whole, it pulled the gas out to both sides, which gave 6 whole ways through. r²SCAN+rVV10 followed the lowest from end to end, by our own optimiser: each image was relaxed across the path, with a spring to its proposed place, and the saddles of any highest humps were then converged with no spring. A saddle's order was tested only in the gas's own vibrations. Minima were relaxed in r²SCAN+rVV10 with every atom free and the cell fixed. No way was tried on which the gas comes out in pieces or changes atoms with the sheet, and reactions weren't searched for, so a lower route or minimum may exist.", "lab_check": "This kind missed four of its five marks against measurements, in r²SCAN+rVV10, one of them only for want of two rates. The barriers out of bilayer silica's cage for Ar, Kr and Xe are 1% under, 11% over and 22% over those that we infer from release temperatures on Ru (Zhong et al., Adv. Funct. Mater. 29, 1806583), so their rise from Ar to Xe is 57% too steep. Ten wells on graphene are 19% deeper in all than values scaled from graphite's, and neon's twice as deep. Three wells' heights are within 4%. Of twelve measured limits on rates through perfect sheets, ten are met, and for two we have no rate. We found no measured barrier for a known vacancy, boundary or hole, so those are unchecked.", "known_errors": "The search can miss a lower path or minimum. Eight random cases were searched again, harder and from another seed: seven gave the same within 2 meV, and one a top 16% higher. In cells 1.8 times as large, three cases on graphene and h-BN had tops and wells within 7%. The other functionals are at the main one's lattice constant, so part of their spread is strain. In graphene and h-BN, RPBE gains about 0.8 eV for each Å by which the sheet's bonds lengthen in all, which can be most of a low barrier, and rev-vdW-DF2 a third of that. On the chalcogenides that turns the relaxations' noise into up to 0.01 eV, or all of helium's well. ", "definitions": "Energies count from the free, relaxed gas and the empty sheet, unless they say otherwise. The path runs from above the sheet to below it. A height is that of the gas's centre of mass over the sheet's middle plane, as that lies about the opening. A well is a minimum in which the gas is whole, and none of its atoms lies within 1.2 times their covalent radii's sum of one of the sheet's. A minimum that fails that test counts as bonded, but for a noble gas's. The energy that is simply called the well's is that of the lowest before the path's first hump, or where the faces are alike, of any deeper one after its last, whose mirror image would come first. One within the opening is any between the first and last humps, and can lie outside the sheet. The contacts are the shortest, and the tightest for the atoms' covalent radii, and needn't be whole shells. An element's widening is the mean move, away from the gas and within the sheet's plane, of its atom that is nearest to the gas and any up to 0.3 Å further.", "empty_sheet": {"cell": "Hf16S32", "lattice_constant_A": 3.63, "faces_are_alike": true, "widest_straight_channel_radius_to_the_nuclei_A": 1.2, "cell_moment_muB": 0, "gap_between_the_cells_levels_at_Γ_eV": {"r²SCAN+rVV10": 1.63, "HSE06+D3(BJ)": 2.14}}, "free_gas": {"moment_muB": 0}, "energies": {"top_over_the_free_gas_eV": {"r²SCAN+rVV10": 3.49, "HSE06+D3(BJ)": 3.49, "rev-vdW-DF2": 3.31, "RPBE+D3(0)": 3.42}, "well_over_the_free_gas_eV": {"r²SCAN+rVV10": -0.01, "HSE06+D3(BJ)": -0.022, "rev-vdW-DF2": -0.019, "RPBE+D3(0)": -0.026}, "top_over_the_well_eV": {"r²SCAN+rVV10": 3.5, "HSE06+D3(BJ)": 3.51, "rev-vdW-DF2": 3.33, "RPBE+D3(0)": 3.45}}, "agreement": {"top_over_the_free_gas": "The 4 functionals span 0.18 eV (5% of r²SCAN+rVV10's value), and agree on the sign.", "well_over_the_free_gas": "The 4 functionals span 0.016 eV (160% of r²SCAN+rVV10's value), and agree on the sign."}, "the_gas's_vibrations_per_cm": {"about": "Harmonic, with the sheet held still, and negative where imaginary. Those under about 100 are within the noise.", "at_the_top": [587, 756], "along_the_path": 191}, "what_zero_point_energy_would_add_to_the_top_eV": 0.083, "rates": {"about": "Passages a second through one opening, from the gas at 1 bar, by harmonic transition-state theory with no tunnelling: the prefactor times exp(−top/kT). The prefactor has the ideal gas's free energy, and its vibrations and zero-point energy, free and at the top, with the sheet held still and soft or imaginary modes taken as at least 50 cm⁻¹. It counts one saddle, however many alike there are, and assumes that the opening is empty, so it's rough, by a factor of ten or more. A method whose rate would exceed that at which the gas arrives at the channel is left out.", "at_25_C": {"the_gas's_entropy_J_per_mol_K": 126, "log10_of_arrivals_per_s": 8.5, "log10_of_the_prefactor_per_s": 5.9, "log10_of_the_rate_per_s": {"r²SCAN+rVV10": -53.1, "HSE06+D3(BJ)": -53.1, "rev-vdW-DF2": -50.0, "RPBE+D3(0)": -51.9}, "spread_in_decades": 3.0}, "at_400_C": {"the_gas's_entropy_J_per_mol_K": 143, "log10_of_arrivals_per_s": 8.4, "log10_of_the_prefactor_per_s": 6.4, "log10_of_the_rate_per_s": {"r²SCAN+rVV10": -19.8, "HSE06+D3(BJ)": -19.8, "rev-vdW-DF2": -18.4, "RPBE+D3(0)": -19.2}, "spread_in_decades": 1.3}}, "well_before_the_top": {"height_A": 4.49, "closest_contacts_A": ["He to S 3.68", "He to S 3.70", "He to S 3.75"], "bader_charge_e": 0.0, "largest_move_of_a_sheet_atom_A": 0.0, "cell_moment_muB": 0, "gap_between_the_cells_levels_at_Γ_eV": {"r²SCAN+rVV10": 1.63, "HSE06+D3(BJ)": 2.14}}, "top_of_the_path": {"height_A": 0.27, "closest_contacts_A": ["He to Hf 2.00"], "bader_charge_e": -0.09, "widening_A": {"Hf": 0.33}, "largest_move_of_a_sheet_atom_A": 0.74, "sheet_bonds_opened": ["Hf–S from 2.54 to 3.91 Å"], "cell_moment_muB": 0, "gap_between_the_cells_levels_at_Γ_eV": {"r²SCAN+rVV10": 1.72, "HSE06+D3(BJ)": 2.23}, "energy_of_deforming_the_sheet_alone_eV": 1.29}, "path": {"about": "In r²SCAN+rVV10 on the quicker settings and the coarser mesh, with the smearing's entropy. Here energies count from the first image, in which the gas is already near the sheet, at about -0.01 eV from the free gas. The images include the saddles that were climbed. The others are only roughly relaxed, on springs, and can lie a few per cent over those. Of two humps that mirror each other only one was climbed. ", "images_height_A": [4.43, 3.88, 3.34, 2.83, 2.29, 1.76, 1.24, 0.84, 0.53, 0.27, -0.22, -0.63, -1.06, -1.5, -2.01, -2.44, -2.84, -3.37, -3.88, -4.43], "images_eV": [0.0, 0.01, 0.09, 0.32, 0.82, 1.5, 2.08, 2.68, 3.18, 3.29, 2.99, 2.57, 2.28, 2.04, 1.66, 1.08, 0.44, 0.11, 0.02, 0.0], "saddles": [{"height_A": 0.27, "eV": 3.29}]}, "structures": {"about": "Cartesian positions in Å, from r²SCAN+rVV10, of the guest and then of 24 of the sheet's atoms about its way.", "cell": [[14.521, 0.0, 0.0], [-7.26, 12.575, 0.0], [0.0, 0.0, 17.0]], "empty": ["Hf -0.91 1.57 0.00", "S 0.91 0.52 1.43", "S -0.91 -0.52 -1.43", "S -0.91 3.67 1.43", "S -2.72 2.62 -1.43", "Hf 2.72 -4.72 0.00", "Hf 0.91 -1.57 0.00", "S 2.72 -2.62 1.43", "S 0.91 -3.67 -1.43", "Hf 2.72 1.57 0.00", "S 4.54 0.53 1.43", "S 2.72 -0.53 -1.43", "Hf 0.91 4.72 0.00", "S 2.72 3.67 1.43", "S 0.91 2.62 -1.43", "Hf 4.54 -1.57 0.00", "S -4.54 -2.62 1.43", "Hf -4.54 1.57 0.00", "S -2.72 0.53 1.43", "S -4.54 -0.53 -1.43", "Hf -0.91 -4.72 0.00", "Hf -2.72 -1.57 0.00", "S -0.91 -2.62 1.43", "S -2.72 -3.67 -1.43"], "well_before_the_top": ["He -0.98 -0.53 4.49", "Hf -0.91 1.57 0.00", "S 0.91 0.52 1.42", "S -0.91 -0.52 -1.43", "S -0.91 3.67 1.43", "S -2.72 2.62 -1.43", "Hf 2.72 -4.72 0.00", "Hf 0.91 -1.57 0.00", "S 2.72 -2.62 1.43", "S 0.91 -3.67 -1.43", "Hf 2.72 1.57 -0.01", "S 4.54 0.53 1.42", "S 2.72 -0.53 -1.43", "Hf 0.91 4.72 0.00", "S 2.72 3.66 1.42", "S 0.91 2.62 -1.43", "Hf 4.54 -1.57 0.00", "S -4.54 -2.62 1.43", "Hf -4.54 1.57 0.00", "S -2.72 0.53 1.43", "S -4.54 -0.53 -1.43", "Hf -0.91 -4.72 0.00", "Hf -2.72 -1.57 0.00", "S -0.91 -2.62 1.43", "S -2.72 -3.67 -1.43"], "top_of_the_path": ["He -0.50 -0.76 0.22", "Hf -1.00 1.57 -0.38", "S 0.89 0.65 1.50", "S -1.35 -0.27 -1.96", "S -0.91 3.60 1.30", "S -2.84 2.75 -1.55", "Hf 2.77 -4.81 0.09", "Hf 1.19 -1.74 0.61", "S 2.95 -2.75 1.78", "S 0.99 -3.51 -1.16", "Hf 2.69 1.54 0.08", "S 4.57 0.54 1.50", "S 2.63 -0.67 -1.16", "Hf 0.92 4.70 -0.05", "S 2.72 3.70 1.42", "S 1.01 2.60 -1.50", "Hf 4.64 -1.56 0.09", "S -4.48 -2.58 1.30", "Hf -4.59 1.60 -0.04", "S -2.65 0.48 1.20", "S -4.71 -0.48 -1.55", "Hf -0.90 -4.67 0.08", "Hf -2.77 -1.49 -0.38", "S -1.02 -2.67 1.50", "S -2.66 -3.75 -1.50"]}, "run_times": ["r²SCAN+rVV10 relaxations of the perfect sheet's unit in VASP, at eight lattice constants (3 atoms): 665 s on 8 vCPUs (AMD EPYC).", "r²SCAN+rVV10 relaxation in VASP, with any trials of other spin states, 4 runs (48 to 49 atoms): 145 to 206 s each on 32 vCPUs (AMD EPYC, Intel Xeon).", "a search for resting places and paths, by the learned potential PET-MAD-S 1.6 (49 atoms): 297 s on 8 vCPUs (AMD EPYC).", "r²SCAN+rVV10 relaxation of one image across its path, in VASP, 20 runs (49 atoms): 148 to 785 s each on 16 vCPUs (AMD EPYC, Intel Xeon).", "r²SCAN+rVV10 search for a saddle in VASP, with the guest's vibrations and any trials of other spin states there (49 atoms): 367 s on 32 vCPUs (Intel Xeon).", "single points in VASP, with any trials of other spin states, by r²SCAN+rVV10, rev-vdW-DF2, RPBE+D3(0), 3 runs (48 to 49 atoms): 1,197 to 1,564 s each on 16 vCPUs (AMD EPYC, Intel Xeon).", "single points in VASP, with any trials of other spin states, by r²SCAN+rVV10, HSE06+D3(BJ), 3 runs (48 to 49 atoms): 630 to 997 s each on 32 vCPUs (AMD EPYC, Intel Xeon).", "single points in VASP, with any trials of other spin states, by r²SCAN+rVV10, HSE06+D3(BJ), 3 runs (1 atoms): 88 to 362 s each on 8 vCPUs (Intel Xeon).", "single points in VASP, with any trials of other spin states, by r²SCAN+rVV10 (48 atoms): 466 s on 16 vCPUs (AMD EPYC).", "single points in VASP, with any trials of other spin states, by r²SCAN+rVV10, rev-vdW-DF2, RPBE+D3(0) (1 atoms): 210 s on 8 vCPUs (AMD EPYC).", "single points in VASP, with any trials of other spin states, by r²SCAN+rVV10 (1 atoms): 49 s on 8 vCPUs (AMD EPYC)."]}